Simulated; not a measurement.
{"formula": "La2Ni5C3", "space_group": "P4/mbm", "property": "relaxed structure and formation energy", "method": {"name": "r²SCAN", "program": "dft", "known_error": "On alloys and other crystals with few anions or none in our tests, it missed measured formation enthalpies by 0.05 eV per atom and volumes by 1.5% on average. Its competing phases and elements may have used any of our builds. Put on one zero, their energies agreed within 0.13 meV per atom in nine of ten, but about one magnetic run in fifty ended in another state."}, "notes": ["A learned potential took the relaxation's first steps, and DFT finished it. No distortion of lower symmetry was looked for, except any that an order of spins or orbitals brings, so the crystal may be unstable against one.", "The hull is built from a list of measured and predicted phases of these elements, in the same method. Most of those were relaxed by a learned potential and then loosely by DFT, which in a few left the potential's cell as it was.", "In our tests the cohesive energies of 22 transition metals missed by 0.4 eV per atom on average, and a compound carries its elements' errors in proportion.", "The states at the Fermi level are averaged over about 0.1 eV.", "A label such as Ni1 counts that element's sites, in the structure's order.", "Our list of phases has no other structure of this formula, so none was compared."], "structure": {"cell": {"a": 8.266, "c": 4.032}, "sites": [["La", "4g", 0.1627, 0.6627, 0], ["Ni", "2a", 0, 0, 0], ["Ni", "8j", 0.0749, 0.2127, 0.5], ["C", "2b", 0, 0, 0.5], ["C", "4h", 0.4419, 0.9419, 0.5]], "relaxed_in": "r²SCAN", "before_relaxation": {"source": "a measured one from the Crystallography Open Database", "space_group": "P4/mbm", "cell": {"a": 8.331, "c": 4.028}, "sites": [["La", "4g", 0.161, 0.661, 0], ["Ni", "2a", 0, 0, 0], ["Ni", "8j", 0.0752, 0.2125, 0.5], ["C", "2b", 0, 0, 0.5], ["C", "4h", 0.44, 0.94, 0.5]]}}, "values": {"formation_energy_eV_per_atom": -0.322, "energy_above_hull_meV_per_atom": 0, "cohesive_energy_eV_per_atom": 5.72, "band_gap_eV": 0.0, "states_at_fermi_level_per_eV_per_atom": 0.23, "unenhanced_sommerfeld_coefficient_mJ_per_K2_per_mol_of_atoms": 0.55, "density_g_per_cm3": 7.32, "volume_Å3_per_atom": 13.77, "magnetic_order": "none", "dimensions_of_bonding": 3, "is_polar": false, "nearest_neighbours_Å": {"C–C": 1.36, "Ni–C": 1.86, "La–C": 2.85}, "neighbours": {"La": "4 C at 2.85 Å, 10 Ni (4 at 2.99, 4 at 3.00 and 2 at 3.10 Å) and 1 La at 3.80 Å [4 more C at 3.69 Å]", "Ni1": "2 C at 2.02 Å (180° apart), 8 Ni at 2.75 Å and 4 La at 3.10 Å", "Ni2": "2 C at 1.86 and 1.90 Å (156° apart), 5 Ni (1 at 2.48, 2 at 2.64 and 2 at 2.75 Å) and 4 La (2 at 2.99 and 2 at 3.00 Å)", "C1": "6 Ni (4 at 1.86 and 2 at 2.02 Å) [CNi₆ octahedron]", "C2": "1 C at 1.36 Å, 2 Ni at 1.90 Å and 4 La at 2.85 Å"}, "lowest_mixture_of_other_formulas": [{"formula": "LaNiC2", "space_group": "Amm2", "share_of_atoms": 0.5, "formation_energy_eV_per_atom": -0.342, "structure_is_from": "the Materials Project"}, {"formula": "LaNi5", "space_group": "P6/mmm", "share_of_atoms": 0.45, "formation_energy_eV_per_atom": -0.235}, {"formula": "C", "share_of_atoms": 0.05}], "energy_above_that_mixture_meV_per_atom": -45}, "measured": ["Measured at an unlisted temperature: a = 8.331 Å and c = 4.028 Å (Soviet Physics, Crystallography 31, 39, 1986; COD 1541066). The relaxed volume is 1.5% smaller. In the measured cell, the relaxed fractional coordinates put every atom within 0.03 Å of its measured place. One C atom's nearest C in the measured crystal lies at 1.41 Å, and in the relaxed one those two lie 1.36 Å apart. Either the calculation or the measurement may be at fault, since published coordinates are often much less sure than the cell.", "Measured: volume 13.98 Å³/atom (diffraction)."], "notes_on_the_results": {"notes": ["Through its 4 C, La shares a face with 1 La, and edges with 4 La. That count leaves out Ni.", "The formation energy is relative to double hcp La, ferromagnetic fcc Ni and graphite.", "The relaxed crystal is itself among the listed phases, one from the Materials Project, and the Materials Project or the COD lists a sample in its space group.", "No lower state came from starting with parallel or opposed spins.", "It has no gap, as the valence and conduction bands overlap, by at least 0.27 eV."]}, "run_times": {"relaxation_and_ground_state": ["r²SCAN single point, 6 runs (20 atoms): from 14 s (108 k-points, light settings) to 32 s (108 k-points, spin-polarised, light settings) on 4 vCPUs (AMD EPYC), summing to 2.3 min.", "r²SCAN single point, 5 runs: from 10 s (20 atoms, 108 k-points, spin-polarised, light settings) to 48 s (40 atoms, 80 k-points, spin-polarised, light settings) on 16 vCPUs (AMD EPYC), summing to 1.9 min.", "r²SCAN relaxation (20 atoms, 160 k-points, 5 steps): 15 s on 16 vCPUs (AMD EPYC).", "r²SCAN single point with band energies, 3 runs (20 atoms, 160 k-points): from 9 s (bands at 20 k-points) to 32 s (bands at 289 k-points) on 16 vCPUs (AMD EPYC), summing to 60 s.", "r²SCAN single point with band energies (20 atoms, 160 k-points, bands at 6 k-points): 22 s on 4 vCPUs (AMD EPYC).", "Together these used 61 vCPU-minutes."]}}